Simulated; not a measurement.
{"step": "AlH(CH3)2* → Al(CH3)2* + H*", "face": "η₂-CuAl(001)", "about": "Part of a network of reactions for the thermal atomic layer deposition of CuAl on itself. The slab was cut from the crystal at rev-vdW-DF2's lattice (a = 12.064, b = 4.085, c = 6.914 Å), and is 11.3 Å thick, with its lowest 70% of atoms held and Al and Cu outermost. That cell is monoclinic, with β = 124.9°. In rev-vdW-DF2 it had the lowest surface energy of 43 endings of 6 low-index faces that aren't polar, each in its smallest cell, at chemical potentials midway between those of the film's equilibria with its two neighbouring solids. In rev-vdW-DF2's tests of this slab with Cl, CO and an adatom, a finer k-mesh than the energies' moved an energy of adsorption by up to 0.02 eV (1.6%), a wider cell (where the site was the same) by 0.01 eV (1.1%), and more held layers by 0.05 eV (3.6%), where the percentages are of those energies' mean size. The film is taken to be this form of the crystal, though it may grow in another, or be amorphous.", "method": "Plane-wave PAW DFT in our DFT code. rev-vdW-DF2 made the structures and vibrations, from starts that learned potentials proposed, and r²SCAN+rVV10, optB88-vdW and RPBE are single points on those structures. optB88-vdW is close kin to rev-vdW-DF2, so their agreement shows little, and RPBE has no dispersion, so it binds large fragments too weakly. A star marks what is adsorbed. Each fragment is alone in its cell on a clean face, where a film that grows is crowded and rough. Energies are electronic, with no zero-point energy unless they say so. The slab is Al60Cu55, with its lowest 80 atoms held, in a cell of 1.23 nm² by 30 Å, with a dipole correction. Its k-mesh is 2×2 shifted for structures and 3×3 shifted for energies, which are extrapolated from a Gaussian smearing of 0.2 eV. Each energy had a search for lower electronic states. rev-vdW-DF2's also tested for a magnet, and the other methods have spin only where it found one. Wavenumbers are with the slab held still, so by the reduced mass the stretch of a bond to one of its atoms is too low, by up to about half where that atom is much the lighter. Reactants and products are each at their lowest found, and apart, from runs that aren't among those timed here. For a metal complex that any cycle doses, a whole silane, H2, O2, O3 and N2O, that is only among the forms in which it lands from the gas. Free molecules and solids were relaxed in rev-vdW-DF2 too, in cells and meshes of their own, and each method has one cutoff for them and the slab. Atoms count as bonded within 1.22 times the sum of their covalent radii plus 0.1 Å, and hollows of different stacking aren't told apart.", "search": "The learned potential PET-MAD began 18 scans and 40 guesses with the bonds half made, and refined the lowest, which it also tried at 24 other places. Another learned potential climbed from 32 copies of the lowest tops. DFT tried 2 of the lowest paths, and a lower one may exist. Moves between sites and conformers are taken to be faster than the step. One calculator jumped between all these structures, which is the likely cause of any warning on its trajectory's energy.", "known_errors": ["Against 15 barriers of small molecules on Ru, Rh, Ir and NiAl, derived from measurements (three are those of functionals that match molecular beams, one of them RPBE), the mean absolute error was 0.41 eV (46% of the mean size) in rev-vdW-DF2, 0.50 (55%) in r²SCAN+rVV10, 0.35 (39%) in optB88-vdW and 0.16 (18%) in RPBE. On average rev-vdW-DF2 put the 7 from the gas 0.56 eV (77%) too low, the 5 splittings on the surface 0.29 eV (31%) too low and the 3 recombinations 0.28 eV (22%) too high. In rev-vdW-DF2, 29 differences between them of over 0.2 eV (0.87 on average) were 58% off, and 86% had the right sign. So rev-vdW-DF2 missed our pass mark (0.2 eV and 25%, with differences under 50% off and 85% right in sign). RPBE met it. Trends between faces are barely tested. No measured case had a halogen, a precursor or a large ligand, or was on Mo or a silicide.", "In all 26 whole reactions that were checked against tabulated enthalpies (of metal halides, carbonyls and RuO₄), all four methods put the way from the gaseous precursor to the film too far uphill, by a mean 1.6 to 1.9 eV a molecule (47% to 57% of the mean size). Their spread doesn't show this error, and how it's shared among the steps is unknown.", "A random 162 steps were searched again on PET-MAD alone, about three times as hard and from another seed. In rev-vdW-DF2 its top was over 0.1 eV lower (about 14% of a typical barrier) in 24, and that much higher in 11. Only 10 of the lower ones were converged saddles that lead to the products, and those were at most 0.5 eV lower.", "As a test of the program alone, VASP made r²SCAN+rVV10 single points on the same structures for 1099 steps of smaller fragments without spin. Its barriers differed from our DFT code's by a mean 0.004 eV (0.6% of their mean size), and by at most 0.03."], "outcome": "The top is a saddle that was converged on DFT's forces, with a negative curvature along its mode. DFT relaxations from its two sides gave the structures before and after it. Those could stop at 0.05 eV/Å, so either may be a shelf and no true minimum.", "top_above_the_reactants_eV": {"rev-vdW-DF2": 0.68, "r²SCAN+rVV10": 0.74, "optB88-vdW": 0.74, "RPBE": 0.75, "range": "0.07 eV, 10% of their mean size (0.06 eV without RPBE)"}, "top_above_the_free_molecule_eV": {"rev-vdW-DF2": -1.08, "r²SCAN+rVV10": -1.29, "optB88-vdW": -1.01, "RPBE": -0.28, "range": "1.01 eV, 110% of their mean size (0.28 eV without RPBE)", "signs": "agree"}, "reaction_energy_eV": {"rev-vdW-DF2": 0.24, "r²SCAN+rVV10": 0.39, "optB88-vdW": 0.2, "RPBE": 0.26, "range": "0.19 eV, 70% of their mean size (0.19 eV without RPBE)", "signs": "agree"}, "rates": {"about": "By transition-state theory, at kT/h over the highest in free energy of the top and the two sides, with no tunnelling, diffusion or count of equivalent paths. Where two fragments meet, a constant is per site, and is to be multiplied by both coverages. The adsorbate's atoms vibrate harmonically on a rigid slab, with imaginary modes and those under 50 cm⁻¹ raised to that, which understates the entropy of what is loosely bound.", "°C": [200, 300, 400], "forward": {"rev-vdW-DF2_zero_point_change_to_the_top_eV": -0.08, "rev-vdW-DF2_prefactor_over_the_top_at_300_°C_per_s": "1.1e+13", "log10_rate_constant_per_s": {"rev-vdW-DF2": [6.6, 7.8, 8.6], "r²SCAN+rVV10": [5.9, 7.2, 8.2], "optB88-vdW": [5.9, 7.2, 8.2], "RPBE": [5.8, 7.2, 8.1], "range": [0.8, 0.6, 0.5], "range_without_RPBE": [0.7, 0.6, 0.4]}}, "backward": {"rev-vdW-DF2_zero_point_change_to_the_top_eV": -0.03, "rev-vdW-DF2_prefactor_over_the_top_at_300_°C_per_s": "8.0e+12", "log10_rate_constant_per_s": {"rev-vdW-DF2": [8.5, 9.3, 9.9], "r²SCAN+rVV10": [9.5, 10.1, 10.6], "optB88-vdW": [7.5, 8.5, 9.2], "RPBE": [8.1, 9.0, 9.6], "range": [2.0, 1.6, 1.4], "range_without_RPBE": [2.0, 1.6, 1.4]}}, "from_the_gas": {"about": "Of an ideal gas that is trapped at every collision, and then either leaves or takes this step, on 15 sites a nm².", "collisions_per_site_and_s_at_10_Pa": [11000.0, 9600.0, 8900.0], "log10_chance_per_collision": {"rev-vdW-DF2": [0.0, 0.0, 0.0], "r²SCAN+rVV10": [0.0, 0.0, 0.0], "optB88-vdW": [0.0, 0.0, 0.0], "RPBE": [-2.2, -2.6, -2.8], "range": [2.2, 2.6, 2.8], "range_without_RPBE": [0.0, 0.0, 0.0]}}}, "in_rev-vdW-DF2": {"apart": {"AlH(CH3)2*": "Al to 3 Al and 2 Cu; C to 1 Al; H to 1 Al", "Al(CH3)2*": "Al to 3 Al and 2 Cu; C to 1 Al", "H*": "H to 1 Al"}, "along_the_path": {"before": {"eV_against_the_top_on_the_structures_mesh": -0.22, "parting_Al1–H10_Å": 1.78, "bonded": "Al to 3 Al and 2 Cu; C to 1 Al; H to 1 Cu"}, "top": {"eV_against_the_top_on_the_structures_mesh": 0.0, "parting_Al1–H10_Å": 2.62, "bonded": "Al to 3 Al and 2 Cu; C to 1 Al; H to 1 Cu"}, "after": {"eV_against_the_top_on_the_structures_mesh": -0.06, "parting_Al1–H10_Å": 3.21, "bonded": "Al to 3 Al and 2 Cu; C to 1 Al; H to 1 Al and 1 Cu"}}, "at_the_top": {"bonds_to_the_slab_Å": {"Al1–Cu(s)": [2.65, 2.68], "Al1–Al(s)": [2.65, 2.65, 2.94], "C6–Al(s)": [2.18], "H10–Cu(s)": [1.56]}, "own_bonds_Å": {"Al1–C2": 1.98, "Al1–C6": 2.17}, "bader_charge_e": -0.2, "bader_charges_e": {"Al1": 1.66, "C2": -0.7, "C6": -0.92}, "work_function_eV": {"clean": 4.09, "with_it": 4.01}, "d_band_centre_of_the_bonded_atoms_when_clean_eV": -3.68, "largest_move_of_a_slab_atom_Å": 0.35, "wavenumbers_cm-1": "362i 85 86 102 120 146 163 183 204 275 404 409 535 601 635 644 667 1161 1199 1371 1383 1391 1397 1617 2888 2921 2929 2993 3004 3009", "structure_Å": "Al1 0.00 0.00 1.50; C2 1.19 -0.48 3.01; H3 1.96 -1.20 2.70; H4 1.70 0.41 3.41; H5 0.60 -0.95 3.81; C6 -1.67 1.18 2.21; H7 -1.94 2.25 2.31; H8 -2.59 0.58 2.29; H9 -1.08 1.02 3.13; H10 0.82 2.49 1.47; Cu(s) 0.01 0.05 -1.18; Al(s) -1.45 1.74 0.11; Al(s) 2.32 -0.25 -0.29; Cu(s) 1.17 1.90 0.07; Al(s) -1.16 -2.00 0.20"}}, "run_times": ["a search for a fragment's poses with the learned potential PET-MAD (125 atoms): 1,720 s on 16 vCPUs (Intel Xeon).", "a search for a step's saddles with the learned potential PET-MAD (125 atoms): 1,084 s on 16 vCPUs (AMD EPYC).", "rev-vdW-DF2 search for a saddle and its ends in our DFT code, with the learned potential PET-MAD choosing the steps (125 atoms): 3,508 s on 16 vCPUs (Intel Xeon).", "rev-vdW-DF2 relaxation of a slab in our DFT code (115 atoms): 109 s on 16 vCPUs (Intel Xeon).", "rev-vdW-DF2 single point on a slab in our DFT code, with a search for lower electronic states, 3 runs (115 to 125 atoms): 36 to 671 s each on 16 vCPUs (AMD EPYC).", "r²SCAN+rVV10 single point on a slab in our DFT code, with a search for lower electronic states, 2 runs (115 to 125 atoms): 200 to 228 s each on 16 vCPUs (AMD EPYC).", "optB88-vdW single point on a slab in our DFT code, with a search for lower electronic states, 2 runs (115 to 125 atoms): 95 to 135 s each on 16 vCPUs (Intel Xeon).", "RPBE single point on a slab in our DFT code, with a search for lower electronic states, 2 runs (115 to 125 atoms): 85 to 115 s each on 16 vCPUs (AMD EPYC, Intel Xeon).", "searches for saddles and their ends with a learned potential, and not DFT (125 atoms): 24 s on one shared H100.", "rev-vdW-DF2 force constants of an adsorbate by finite differences in our DFT code, 2 runs (125 atoms): 777 to 1,885 s each on 16 vCPUs (AMD EPYC, Intel Xeon)."]}